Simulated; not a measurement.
{"formula": "Li4SnSe4", "space_group": "Pnma", "property": "Mössbauer parameters", "of": {"nucleus": "119Sn"}, "method": {"name": "r²SCAN", "program": "dft", "known_error": "In our tests its isomer shifts missed 27 measured ones by 0.12 mm/s on average, and its splittings were typically a quarter off, and too large for tin(II)."}, "notes": ["The parameters are for atoms at rest. Velocities are for the γ ray of 23.87 keV. The splitting has the sign of eQVzz, for the excited level's tabulated quadrupole moment Q of −132 mb (Stone, IAEA, INDC(NDS)-0833, 2021).", "The isomer shift is against CaSnO₃ or SnO₂, from the density at the nucleus by a straight line that is fitted to the measured shifts of 27 sites. How well it ranks similar crystals hasn't been tested.", "Spin–orbit coupling is left out, which can move the gradients at and beside Sn. In our tests it moved some heavy elements' by next to nothing, and Bi's in Bi₂Se₃ by over half.", "The remaining notes are on the crystal's structure and ground state.", "The gap in r²SCAN is typically 20 to 30% too narrow, by our tests."], "caution": "The crystal's structure or ground state is in some doubt; see the notes after the results.", "structure": {"cell": {"a": 14.972, "b": 8.291, "c": 6.67}, "sites": [["Li", "4a", 0, 0, 0], ["Li", "4c", 0.0879, 0.25, 0.3782], ["Li", "8d", 0.1767, 0.5043, 0.8218], ["Sn", "4c", 0.4081, 0.25, 0.857], ["Se", "4c", 0.0692, 0.25, 0.7697], ["Se", "4c", 0.4174, 0.25, 0.2357], ["Se", "8d", 0.1607, 0.0027, 0.2141]], "relaxed_in": "r²SCAN", "starting_structure": "a measured one from the Crystallography Open Database"}, "values": {"sites": {"Sn": {"isomer_shift_mm_per_s": 1.49, "quadrupole_splitting_mm_per_s": -0.36, "Vzz_1e21_V_per_m2": 4.31, "asymmetry": 0.07, "Vzz_axis": "towards a neighbouring Se"}}}, "ground_state": {"method": "r²SCAN", "program": "dft", "energy_above_hull_meV_per_atom": 0, "magnetic_order": "none"}, "notes_on_the_results": {"notes": ["By Löwdin's projections, Sn's valence shell holds 1.22 s and 2.08 p electrons, of which the p orbital along the axis of Vzz holds 0.68 electrons, and the two across it 0.70 each on average. These counts move charge from anions to cations, so they compare only between sites with like neighbours, and to about 0.03 electron. In our tests an imbalance of under 0.2 electron followed the gradient poorly. In a few test crystals an s electron was worth about +3.6 mm/s of shift, and a p electron −0.4.", "The remaining notes are on the crystal's structure and ground state.", "Learned potentials relaxed some other structures of this formula and put them higher, and DFT didn't calculate them, so one may still be lower."]}, "run_times": {"this_property": ["r²SCAN single point with electric field gradients (36 atoms, 48 k-points): 30 s on 16 vCPUs (AMD EPYC).", "r²SCAN single point (36 atoms, 48 k-points): 32 s on 16 vCPUs (AMD EPYC).", "Together these used 17 vCPU-minutes."]}}